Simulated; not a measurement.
{"formula": "Ge3TeSe2", "space_group": "Cmc2_1", "property": "effective masses", "method": {"name": "r²SCAN+rVV10 without spin–orbit coupling or phonons, as the bare bands' conductivity masses, averaged over each edge's carriers at 300 K", "program": "The DFT code and BoltzTraP2 26.3.1"}, "notes": ["The layers lie in the ac plane.", "A carrier's mass is the harmonic mean over directions.", "The distance to the next band is the least at one k-point, among the states within 0.1 eV of the edge.", "Spin–orbit coupling on its heavy atoms can change the masses markedly.", "Coordinates of k are in the reciprocal axes of the conventional cell."], "caution": "Some of these results are doubtful; see the notes after them.", "structure": {"cell": {"a": 11.154, "b": 11.047, "c": 5.984}, "sites": [["Ge", "4a", 0, 0.18, 0], ["Ge", "8b", 0.174, 0.3274, 0.4691], ["Te", "4a", 0, 0.1556, 0.5239], ["Se", "8b", 0.1665, 0.3332, 0.0278]], "relaxed_in": "r²SCAN+rVV10", "starting_structure": "a calculated one from the Alexandria database"}, "values": {"electron_mass_mₑ": 0.47, "electron_masses_by_direction_mₑ": {"along a": 0.32, "along b": 0.38, "along c": 1.5}, "electron_mass_within_layers_mₑ": 0.53, "electron_density_of_states_mass_mₑ": 0.57, "effective_density_of_conduction_states_at_300_K_per_cm3": 1.1e+19, "conduction_bottom_at": "zone-boundary point k = (1, 0, 0)", "distance_to_the_next_conduction_band_eV": 0.33, "hole_mass_mₑ": 0.62, "hole_masses_by_direction_mₑ": {"along a": 0.5, "along b": 0.51, "along c": 1.2}, "hole_mass_within_layers_mₑ": 0.7, "hole_density_of_states_mass_mₑ": 1.1, "effective_density_of_valence_states_at_300_K_per_cm3": 2.7e+19, "valence_top_at": "near k = (0.58, 0, 0)", "distance_to_the_next_valence_band_eV": 0.69}, "ground_state": {"method": "r²SCAN+rVV10", "program": "dft", "energy_above_hull_meV_per_atom": 149, "magnetic_order": "none"}, "notes_on_the_results": {"notes": ["The gap of these bands, 0.31 eV, is well under HSE06's with spin–orbit coupling, 0.70, so their edges may be other states than the real ones, or have other shapes.", "The remaining notes are on the crystal's structure and ground state.", "Another structure of this formula, one from OQMD in space group P3m1, lies 94 meV per atom below the crystal.", "In r²SCAN+rVV10, a gap as narrow as this crystal's is often half the real one, or less."], "on_the_method": {"known_error": "These bands' gap is far from HSE06's, which our tests don't cover, and a light band's mass can then be off by a factor of two or more."}}, "run_times": {"this_property": ["r²SCAN+rVV10 single point with band energies, 6 runs (12 atoms, 64 k-points): from 13 s (bands at 34 k-points) to 44 s (bands at 320 k-points) on 16 vCPUs (AMD EPYC), summing to 3.2 min.", "BoltzTraP2, band interpolation and Boltzmann transport (12 atoms, 4 bands, 604 irreducible k-points): 10 s on 4 vCPUs (Intel Xeon).", "Together these used 52 vCPU-minutes."]}}